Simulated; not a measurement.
{"formula": "Cu2HgIn2S5", "space_group": "Cm", "property": "point defect", "of": {"defect": "Mg on In's site", "site": ["In", "2a", 0.7924, 0, 0.8068]}, "method": {"name": "r²SCAN supercell at one k-point, searched from several starting structures in PBEsol, corrected for its size, and set against HSE06's band edges", "program": "VASP 6.6.1, with our DFT code for the band edges and the permittivity, and pydefect 0.10.1 for the correction", "known_error": "Twenty-four acceptors' levels were 0.26 eV from measured ones on average, and mostly too deep; formation energies were 0.5 eV off for Schottky and Frenkel pairs, nearly all in halides, and a like calculation of neutral oxygen vacancies was 0.8 eV off; those tests had no host whose gap r²SCAN closes."}, "notes": ["Charges from +1 to −1 were calculated, in a supercell of 50 atoms whose images lie 9.7 Å apart. There, at one mean-value k-point, away from Γ, VASP relaxed eleven defect structures with PBEsol, and then, with r²SCAN, the best at each charge that the defect held. A relaxation stops, often at its first step in the second functional, once it is predicted to gain under 4 meV more in the first or 8 meV in the second, and that gain is counted. One that runs out of steps may have up to 50 meV left. The size correction (after Kumagai and Oba) uses a static permittivity of 13.9 to 15.8 by axis, from our DFT code's perturbation theory with r²SCAN. That functional gives this crystal next to no gap, so the permittivity is a rough one, from a coarse k-mesh that avoids the points of high symmetry. Of two sites it is on the one that is lowest at a charge of −1, by 0.21 eV in PBEsol. Its other charges were started only there, and on another site its levels may differ.", "The remaining notes are on the crystal's structure and ground state.", "r²SCAN puts Cu's and Ag's filled d levels too high, so such a compound's gap is typically 0.6 to 1.1 eV too narrow, and can close."], "caution": "Some of these results are doubtful; see the notes after them.", "values": {"host_band_gap_eV": 0.74, "stable_charges": [0, -1], "transition_levels": [{"charges": "0/-1", "above_valence_band_eV": 0.03, "below_conduction_band_eV": 0.72, "kind": "shallow acceptor"}], "formation_energy_with_fermi_level_at_valence_band_top_eV": {"0": 0.55, "-1": 0.57}, "formation_energy_with_fermi_level_in_mid_gap_eV": 0.2, "growth_for_these_energies": {"favours_the_defect": "most", "chemical_potentials_from_elements_at_0_K_eV": {"Mg": -2.87, "In": -1.44}, "in_equilibrium_with": ["the phases into which the crystal would decompose, in its place", "solid CuInS₂ from the Materials Project", "solid MgS from the Materials Project", "solid Cu₂InS₃ from Alexandria"]}}, "structure": {"cell": {"a": 20.693, "b": 3.966, "c": 5.594, "beta": 105.4}, "sites": [["Cu", "2a", 0, 0, 0], ["Cu", "2a", 0.1904, 0, 0.1943], ["Hg", "2a", 0.4031, 0, 0.4162], ["In", "2a", 0.5949, 0, 0.6054], ["In", "2a", 0.7924, 0, 0.8068], ["S", "2a", 0.0946, 0, 0.3321], ["S", "2a", 0.2857, 0, 0.526], ["S", "2a", 0.4997, 0, 0.7936], ["S", "2a", 0.6939, 0, 0.9818], ["S", "2a", 0.9012, 0, 0.1216]], "relaxed_in": "r²SCAN", "starting_structure": "a calculated one, made by putting other elements into a structure from the Materials Project or the Crystallography Open Database and relaxing it with the learned potential PET-OMat"}, "ground_state": {"method": "r²SCAN", "program": "our DFT code", "energy_above_hull_meV_per_atom": 13, "magnetic_order": "none"}, "notes_on_the_results": {"notes": ["Aligned by the mean electrostatic potential, HSE06's valence-band top lies 0.61 eV below r²SCAN's, and its conduction-band bottom 0.13 eV above r²SCAN's, whose gap is 0.00 eV with the supercell's settings. Since its bands meet or nearly do, r²SCAN's edges needn't be the same states as HSE06's, so whatever rests on them is rough. Spin–orbit coupling is left out, and may narrow that gap by up to a few tenths of an eV. Unless it is said below, a deep level stays put while those edges move, so its depth changes by that edge's shift.", "The level (0/−1) is shallow: no deeper state of its hole was found by a search that began in PBEsol, and a hydrogen-like model with a calculated band mass of 0.43 free-electron masses binds it by roughly 0.027 eV.", "At a charge of −1, it has 4 S at 2.43 to 2.47 Å, where In had 4 S at 2.46 to 2.51 Å.", "These energies put the crystal 13 meV per atom above its competing phases of other formulas, which is within the functional's error, so it is taken as level with them, which narrows the chemical potentials' range or fixes them.", "With the Fermi level at the valence-band top, the formation energy is 1.75 eV at a charge of +1. By these runs that charge is never stable, and in a larger cell the defect may not keep it.", "With the Fermi level less than 0.17 eV below the conduction-band bottom its energy is below zero, so it would form until it had pushed the Fermi level back.", "With so narrow a gap in r²SCAN the bands are far from parabolic, so the band mass is rough, and so is a shallow level's depth. Only the nearest neighbours are listed, so longer bonds may be left out."]}, "run_times": {"this_property": ["Our DFT code, r²SCAN single point (10 atoms, 40 k-points): 10 s on 4 vCPUs (AMD EPYC).", "Our DFT code, HSE06 single point with band energies, 2 runs (10 atoms, 100 k-points): 4.4 min (bands at 1 k-point) and 7.2 min (bands at 5 k-points) on 16 vCPUs (AMD EPYC).", "Our DFT code, HSE06 single point (10 atoms, 100 k-points): 3.1 min on 16 vCPUs (AMD EPYC).", "Our DFT code, r²SCAN single point with band energies (10 atoms, 100 k-points, bands at 4 k-points): 22 s on 4 vCPUs (AMD EPYC).", "Our DFT code, r²SCAN DFPT permittivity and Born charges with their ground state (10 atoms, 48 k-points): 2.5 min on 16 vCPUs (AMD EPYC).", "Our DFT code, r²SCAN DFPT Γ-point phonons with their ground state (10 atoms, 48 k-points): 17 min on 16 vCPUs (AMD EPYC).", "pydefect, finite-size charge corrections, 10 runs: 2 to 3 s each on 4 vCPUs (AMD EPYC), summing to 23 s.", "Its runs, timed or not, include those on the perfect crystal, and any on an element, but not those behind its hull of competing phases."]}}